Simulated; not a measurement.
{"formula": "Na3NdSc2Te6", "space_group": "C2/m", "property": "point defect", "of": {"defect": "Na vacancy", "site": ["Na", "2a", 0, 0, 0]}, "method": {"name": "r²SCAN+rVV10 supercell at one k-point, searched from several starting structures in PBEsol, corrected for its size, and set against HSE06's band edges", "program": "VASP 6.6.1, with our DFT code for the band edges and the permittivity, and pydefect 0.10.1 for the correction"}, "notes": ["Charges from +1 to −1 were calculated, in a supercell of 48 atoms whose images lie 11.7 Å apart. There, at one mean-value k-point, away from Γ, VASP relaxed seven defect structures with PBEsol, and then, with r²SCAN+rVV10, the best at each charge that the defect held. A relaxation stops, often at its first step in the second functional, once it is predicted to gain under 4 meV more in the first or 8 meV in the second, and that gain is counted. One that runs out of steps may have up to 50 meV left. The size correction (after Kumagai and Oba) uses a static permittivity of 10.4 to 19.8 by axis. Of two sites it is on the one that is lowest at a charge of −1, by 0.01 eV in PBEsol. Its other charges were started only there, and on another site its levels may differ.", "The remaining notes are on the crystal's structure and ground state.", "Nd is calculated as trivalent, with its 4f electrons held in the core, so their moment and levels are left out. Its PAW file is pslibrary's, regenerated with an added f projector that was set by agreement with VASP.", "Without spin–orbit coupling, a narrow gap in r²SCAN+rVV10 of a compound of Sb, Te, Hg or Tl can be too wide as well as too narrow.", "With spin–orbit coupling a gap in r²SCAN+rVV10 is usually too narrow, so it needn't be nearer the real one than the gap without.", "The ground state's values with spin–orbit coupling are our DFT code's without it, plus the changes that VASP finds in r²SCAN, since our DFT code can't add it with our PAW files that hold 4f electrons in the core."], "caution": "The crystal's structure or ground state is in some doubt; see the notes after the results.", "values": {"host_band_gap_eV": 1.52, "stable_charges": [0, -1], "transition_levels": [{"charges": "0/-1", "above_valence_band_eV": 0.02, "below_conduction_band_eV": 1.49, "kind": "shallow acceptor"}], "formation_energy_with_fermi_level_at_valence_band_top_eV": {"0": 0.97, "-1": 0.99}, "formation_energy_with_fermi_level_in_mid_gap_eV": 0.24, "growth_for_these_energies": {"favours_the_defect": "most", "chemical_potentials_from_elements_at_0_K_eV": {"Na": -1.79}, "in_equilibrium_with": ["the phases into which the crystal would decompose, in its place", "solid NaNdTe₂ (structure by analogy)", "solid Nd₁₀Te₁₉ (structure by analogy)", "solid NdTe₃ from the Materials Project"]}, "opposite_growth": {"chemical_potentials_from_elements_at_0_K_eV": {"Na": -0.45}, "in_equilibrium_with": ["the phases into which the crystal would decompose, in its place", "solid NaNdTe₂ (structure by analogy)", "solid Na₂Te from the Materials Project", "solid Na₃Nd₅Te₈ from Alexandria"], "adds_to_formation_energy_eV": 1.34}}, "structure": {"cell": {"a": 7.481, "b": 12.965, "c": 7.824, "beta": 108.7}, "sites": [["Na", "2a", 0, 0, 0], ["Na", "4g", 0, 0.3402, 0], ["Nd", "2d", 0, 0.5, 0.5], ["Sc", "4h", 0, 0.1679, 0.5], ["Te", "4i", 0.2237, 0, 0.7283], ["Te", "8j", 0.2468, 0.1761, 0.2702]], "relaxed_in": "r²SCAN+rVV10", "starting_structure": "a calculated one from the Alexandria database"}, "ground_state": {"method": "r²SCAN+rVV10", "program": "our DFT code", "energy_above_hull_meV_per_atom": 12, "magnetic_order_without_4f_moments": "none"}, "notes_on_the_results": {"notes": ["Aligned by the mean electrostatic potential, HSE06's valence-band top lies 0.20 eV below r²SCAN+rVV10's, and its conduction-band bottom 0.22 eV above r²SCAN+rVV10's, whose gap is 1.10 eV with the supercell's settings. These values leave out spin–orbit coupling, which narrows the ground state's gap by 0.28 eV. The 4f electrons of Nd are held in the core, so any band edge, level or trapping that they would bring is left out. Unless it is said below, a deep level stays put while those edges move, so its depth changes by that edge's shift.", "The level (0/−1) is shallow: no deeper state of its hole was found by a search that began in PBEsol, and a hydrogen-like model with a calculated band mass of 0.44 free-electron masses binds it by roughly 0.024 eV.", "At a charge of −1, its 6 nearest Te (at first 3.10 to 3.25 Å away) move by under 0.05 Å on average.", "These energies put the crystal 12 meV per atom above its competing phases of other formulas, which is within the functional's error, so it is taken as level with them, which narrows the chemical potentials' range or fixes them.", "With the Fermi level less than 0.52 eV below the conduction-band bottom its energy is below zero, so it would form until it had pushed the Fermi level back.", "The remaining notes are on the crystal's structure and ground state.", "The ground state's band edges weren't searched for again with spin–orbit coupling, so its gap with that may be too wide."], "on_the_method": {"known_error": "This sort of defect wasn't checked systematically, but donors' levels deeper than 0.1 eV were 0.4 eV from measured ones on average, and anion vacancies' 0.6 eV; formation energies were 0.5 eV off for Schottky and Frenkel pairs, nearly all in halides, and a like calculation of neutral oxygen vacancies was 0.8 eV off."}}, "run_times": {"this_property": ["Our DFT code, r²SCAN single point, 2 runs (12 atoms): 13 s (3×3×3 k-mesh) and 31 s (108 k-points) on 4 vCPUs (Intel Xeon).", "Our DFT code, r²SCAN single point with band energies (12 atoms, 3×3×3 k-mesh, bands at 69 k-points): 12 s on 16 vCPUs (Intel Xeon).", "Our DFT code, r²SCAN single point with band energies, 3 runs (12 atoms): from 18 s (3×3×3 k-mesh, bands at 15 k-points) to 25 s (3×3×3 k-mesh, bands at 32 k-points) on 4 vCPUs (Intel Xeon), summing to 62 s.", "Our DFT code, HSE06 single point with band energies (12 atoms, 45 k-points, bands at 4 k-points): 3.9 min on 16 vCPUs (Intel Xeon).", "Our DFT code, r²SCAN DFPT Γ-point phonons, permittivity and Born charges with their ground state (12 atoms, 45 k-points, 96-point k-mesh for the field's response in a reduced basis): 13 min on 16 vCPUs (AMD EPYC).", "Our DFT code, r²SCAN DFPT permittivity and Born charges with their ground state (12 atoms, 180 k-points, 640-point k-mesh for the field's response in a reduced basis): 23 min on 16 vCPUs (Intel Xeon).", "pydefect, finite-size charge corrections, 6 runs: 2 to 4 s each on 4 vCPUs, summing to 16 s.", "Its runs, timed or not, include those on the perfect crystal, and any on an element, but not those behind its hull of competing phases."]}}